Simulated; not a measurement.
{"formula": "RbLiMnBr4", "space_group": "P2_1/m", "property": "magnetocrystalline anisotropy and orbital moments", "method": {"name": "r²SCAN with spin–orbit coupling, in the projected form, by second variation", "program": "dft", "known_error": "On insulators with first-row d³ or high-spin d⁵ ions in our tests, it missed the measured anisotropy by up to 0.35 meV per magnetic atom. On eight of those in the DFT code, second variation missed by up to 0.13 meV, which was half of that crystal's measured value, and gave the wrong sign for one with a tiny anisotropy. r²SCAN has no unique form for spins that can tilt. On 60 random magnets with small cells, in the DFT code but with older PAW data and coarser k-meshes, the spin–orbit part in its multicollinear form, which we trust less, differed from the projected form's by a median of 21%, and had the other sign for 6. In the projected form, second variation came within 10% of self-consistent runs for 56 of the 58 of those that had both."}, "notes": ["The anisotropy is for 0 K, and includes the dipolar energy. We haven't tested the orbital moments against measurements.", "An element's sites are numbered as they come in the structure.", "The remaining notes are on the crystal's structure and ground state.", "In our tests on five chlorides and bromides, the gap in r²SCAN with a U was up to 1.5 eV too narrow.", "r²SCAN+U+rVV10 can choose the wrong magnetic order, or give one to a crystal that really has none."], "caution": "Some of these results are doubtful; see the notes after them.", "structure": {"cell": {"a": 6.514, "b": 7.482, "c": 8.977, "beta": 103.58}, "sites": [["Rb", "2e", 0.2222, 0.25, 0.0717], ["Li", "2e", 0.3129, 0.25, 0.6639], ["Mn", "2e", 0.8102, 0.25, 0.6523], ["Br", "2e", 0.4837, 0.25, 0.4423], ["Br", "2e", 0.6433, 0.25, 0.8864], ["Br", "4f", 0.0763, 0.0004, 0.7199]], "relaxed_in": "r²SCAN+U+rVV10 (U = 1.7 eV on Mn)", "starting_structure": "a calculated one from the Alexandria database"}, "values": {"anisotropy_constant_MJ_per_m3": 0.026, "anisotropy_energy_meV_per_magnetic_atom": 0.034, "easy_axis": "[−0.48 0 1]", "hard_axis": "[1 0 0.39]", "direction_is_clear_of_the_known_error": false, "orbital_moments_μB": {"spins along [−0.48 0 1]": {"Mn": 0.016, "Br2": 0.002}, "spins along b": {"Mn": 0.014, "Br2": 0.002}}}, "ground_state": {"method": "r²SCAN+U+rVV10", "program": "dft", "energy_above_hull_meV_per_atom": 65, "magnetic_order": "antiferromagnetic"}, "notes_on_the_results": {"notes": ["In the calculated order, spins are opposed in all of the Mn–Mn pairs at 5.55 Å and in all at 5.71 Å. The real crystal's pattern can be another.", "Spin–orbit coupling is added to the collinear state by second variation. In r²SCAN the spin moments within atomic spheres are Mn ±4.36, Br2 ±0.04, Br3 ±0.03 μB. This calculation leaves out the U, so its moments and gap differ from the ground state's. Without spin–orbit coupling, and on a rough k-mesh, the gap is about 3.6 eV.", "The easiest direction comes out as [−0.48 0 1]. Spins along b cost 0.0339 meV per magnetic atom more, and along [1 0 0.39], the hardest, 0.2180. The barrier between the first two is K = 0.0256 MJ/m³. K is less than semilocal functionals usually miss by in an insulator, so which direction is easier isn't settled.", "In meV per magnetic atom, the energy along b less that along [−0.48 0 1] is made of +0.0313 from spin–orbit coupling in second variation and +0.0026 from the dipolar fields between the atoms (without a sample's shape). Half the change in each element's spin–orbit energy is Rb +0.0004, Li +0.0000, Mn +0.0475, Br −0.0161. That splits what two elements cause together equally between them, and would add up to the first part if second order were exact.", "Orbital moments are means over a site's atoms, projected on orthogonalised (Löwdin) atomic orbitals, in second variation, and positive where parallel to the atom's spin.", "The dipolar part is summed over the spin density of the run without spin–orbit coupling. It leaves out each atom's field on itself, taking an atom to be all the points that lie nearest to it. With touching spheres as the atoms, it would be +0.0033 meV per magnetic atom, in place of +0.0026.", "In its projected form, r²SCAN sees the spin density only along the direction that is being tested, so a tilt of the spins away from that direction has no exchange field.", "The finest k-mesh has 192 points, with a smearing of 0.05 eV. The directions are compared by their free energies at that smearing. The PAW data and the cutoff, of 528 eV, are the defaults of the DFT code."]}, "run_times": {"this_property": ["r²SCAN single point (14 atoms, 24 k-points, spin-polarised): 52 s on 4 vCPUs (Intel Xeon).", "NumPy and SciPy, dipolar sum over the spin density: 33 s on 4 vCPUs (Intel Xeon).", "r²SCAN single point with force-theorem magnetic anisotropy, continued from the converged state, 2 runs (14 atoms, 24 k-points, spin-polarised): 1.8 min and 6.4 min (192-point k-mesh for the non-self-consistent bands) on 4 vCPUs (Intel Xeon).", "Together these used 38 vCPU-minutes."]}}